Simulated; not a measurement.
{"material": "amorphous SiO₂/largely crystalline HfO₂ with an oxide layer of 50% Ge and 50% Tl", "family": "dipole layers between amorphous silica and largely crystalline hafnia", "design": {"dopant": "Tl", "codopant": "Ge", "share": 50}, "added_cations_1e14_per_cm2": {"Ge": 3.63, "Tl": 3.63}, "method": "Learned potentials made this structure. NEP89 quenched the two films, and PET-MAD relaxed them, and then, with every mass set to 25 u, melted the middle of the stack at 5000 K, held it at 3200 K for 4.5 ps, cooled it to 1400 K in 9 ps and then to 100 K, and relaxed it. r²SCAN at 500 eV (PAW, Γ point, dipole correction) then relaxed it for up to 12 steps, towards 0.12 eV/Å. Atoms tagged 0 stayed where the potentials put them, and those tagged 2 moved as one body. The undoped stacks' and crystalline oxides' values were calculated beforehand in the DFT code, with the same PAW files. A threshold shift is the vacuum step of a blank, which is the same stack with a layer of HfO₂, less this stack's.", "check_against_measurements": "This method missed its check: for six elements, differences between mean shifts were 0.32 V off, where 0.25 was allowed and predicting no change gives 0.44. That supports a large change's direction, and not its size. The other quantities are unchecked. No measured shift was compared for Ge. No measured shift was compared for Tl.", "limits": "There is no silicon channel, gate metal or fixed charge, and the layer was put at the interface by hand. The potentials have no explicit long-range electrostatics. PET-MAD's energies favour large dipoles more than r²SCAN's do, so it probably exaggerates differences between layers. The slab's free faces can set its gap. The melt's height is fixed by an assumed volume for each oxide, which the added thickness mostly repeats.", "note": "This is one small glass. Its step scatters from glass to glass by 0.6 to 1.2 V, depending on the layer, so only the mean of many is a prediction. A state's shares are as the DFT code divides it among the atoms, and another division would give other shares.", "zero_of_the_shifts": "The blank only adds HfO₂ to HfO₂, which should shift nothing, yet its vacuum step lies 0.26 ± 0.05 V from that of the stack with no layer, for an unknown cause. So the zero of these shifts is unsure by about that much, and those from the blank were mostly more negative than the measured ones.", "threshold_shift_of_all_cells_V": {"mean": -0.809, "standard_error": 0.084, "cells": 128, "mean_from_the_stack_with_no_layer": -0.544}, "r2SCAN": {"vacuum_step_hafnia_less_silica_eV": -0.02, "slab_gap_eV": 3.548, "highest_filled_state_shares": {"Si": 0.01, "O": 0.6, "Hf": 0.01, "Ge": 0.01, "Tl": 0.36}, "lowest_empty_state_shares": {"Si": 0.01, "O": 0.33, "Hf": 0.04, "Ge": 0.01, "Tl": 0.61}, "threshold_shift_V": -1.228, "largest_force_left_eV_per_angstrom": 0.095, "dopants": {"Ge": {"effective_coordination_number": 3.98, "oxygen_bond_angstrom": 1.749, "share_of_its_oxygens_on_Si": 0.21, "share_of_its_oxygens_on_Hf": 0.57}, "Tl": {"effective_coordination_number": 3.11, "oxygen_bond_angstrom": 2.613, "share_of_its_oxygens_on_Si": 0.31, "share_of_its_oxygens_on_Hf": 0.54}}, "Si_O_Si_bridges": 44, "oxygens_on_one_Si": 8, "O_O_bonds": 0}, "structure_from_the_learned_potentials": {"cell_angstrom": [10.5, 10.5, 29.0], "elements": "Si O O O O O O Si O Si O O Si O Si Si O O O O O O O Si O Si Si Si O Si O O Si O Si O O O Si Si O O O O O O Si Si O O O O O O Si Si O O O O O Si Si O O O O Si O Si O Si Hf O O Hf O O Hf Hf Hf O O Hf O O Hf O O O O O O Hf Hf O O Hf O O O O O O O O Hf O O Hf O O Hf Hf O O Hf O O O O O O Hf O Hf O O O Hf O O O Hf Hf Hf Hf O O O O O Hf Hf Ge Tl O O Ge Tl O O Ge Tl O O O O O O Tl Ge", "tags": "111010101010111010011001010101100011111010010110000111001101001101000001211112221112221121212212111211121112221221221211222121111212212121212222111111111111111111", "positions_angstrom": [[6.225, 4.043, 12.76], [1.767, 0.165, 11.025], [5.163, 1.892, 15.467], [4.388, 4.452, 6.047], [3.134, 8.609, 11.491], [7.135, 4.186, 5.98], [2.149, 2.524, 11.867], [8.097, 5.47, 6.355], [6.411, 2.473, 12.316], [2.338, 1.19, 5.791], [6.269, 1.411, 9.806], [5.652, 2.505, 7.424], [5.594, 7.319, 9.578], [6.973, 6.491, 9.869], [8.915, 4.718, 11.445], [0.326, 8.301, 8.416], [8.236, 8.486, 11.758], [5.387, 7.601, 8.025], [7.51, 8.94, 6.958], [6.716, 0.003, 11.995], [2.385, 4.86, 10.927], [2.685, 3.723, 7.759], [7.8, 0.941, 7.549], [1.31, 3.605, 10.973], [9.202, 10.196, 5.403], [5.893, 1.262, 11.387], [0.176, 9.542, 5.734], [7.96, 5.559, 16.938], [9.549, 5.746, 5.654], [2.899, 1.317, 11.078], [9.455, 6.237, 11.28], [5.148, 8.707, 5.763], [6.307, 1.23, 8.196], [0.181, 9.492, 7.348], [1.717, 9.056, 10.904], [5.1, 4.537, 11.652], [9.554, 8.179, 9.434], [4.322, 6.545, 10.22], [7.371, 5.141, 9.07], [5.132, 10.328, 6.019], [7.566, 4.026, 16.285], [1.743, 5.409, 5.819], [5.978, 4.854, 8.261], [10.338, 3.908, 11.619], [0.517, 6.892, 7.626], [3.337, 1.748, 9.558], [3.823, 5.506, 11.375], [0.481, 6.482, 6.052], [0.49, 7.967, 5.266], [2.345, 2.781, 5.334], [3.814, 0.568, 5.474], [5.936, 8.755, 10.258], [1.62, 8.596, 9.353], [7.778, 4.626, 12.613], [2.765, 4.144, 6.189], [6.256, 7.944, 6.694], [8.087, 4.164, 10.144], [5.776, 8.052, 12.714], [8.501, 5.274, 7.931], [4.331, 0.955, 11.717], [6.557, 0.323, 5.356], [7.849, 10.387, 6.287], [6.685, 8.924, 11.682], [0.39, 8.456, 11.662], [1.267, 0.123, 5.162], [1.073, 2.9, 9.509], [5.297, 0.058, 7.645], [2.272, 2.344, 8.504], [1.971, 1.234, 7.375], [5.749, 4.013, 6.87], [7.004, 6.656, 6.075], [9.515, 7.821, 11.024], [9.938, 2.213, 23.403], [2.44, 9.248, 18.487], [4.425, 9.948, 16.74], [0.212, 5.784, 19.657], [4.764, 0.381, 19.527], [3.54, 3.962, 23.83], [2.098, 7.461, 22.308], [4.689, 5.71, 23.396], [5.347, 3.682, 16.151], [9.33, 5.141, 17.738], [1.813, 10.304, 15.546], [9.937, 5.712, 23.412], [5.938, 5.711, 21.811], [5.98, 0.46, 23.777], [10.299, 2.458, 20.029], [6.755, 4.02, 20.146], [8.789, 7.464, 23.838], [3.48, 4.29, 16.435], [8.792, 0.469, 23.838], [4.8, 7.765, 19.037], [8.79, 3.961, 23.833], [4.687, 9.208, 23.402], [0.573, 9.241, 19.656], [0.688, 9.206, 21.826], [6.581, 5.762, 17.771], [8.559, 0.258, 18.316], [6.634, 1.14, 17.61], [0.732, 3.964, 23.776], [7.052, 7.396, 20.241], [7.19, 0.419, 20.161], [1.612, 5.546, 18.142], [3.216, 9.209, 22.014], [9.621, 4.247, 20.27], [8.215, 6.677, 15.844], [2.98, 7.146, 18.475], [8.468, 2.214, 22.014], [0.732, 0.462, 23.776], [7.354, 7.463, 22.304], [9.952, 7.602, 19.428], [3.54, 7.46, 23.829], [9.939, 9.212, 23.413], [5.893, 5.813, 19.659], [8.467, 9.215, 22.027], [3.212, 5.711, 22.013], [0.888, 1.112, 16.684], [0.695, 2.211, 21.821], [3.969, 5.392, 19.148], [9.789, 0.373, 19.995], [0.686, 5.715, 21.824], [3.219, 2.21, 22.02], [5.981, 3.967, 23.776], [6.28, 2.176, 19.452], [3.541, 0.459, 23.832], [6.148, 9.13, 19.64], [9.19, 1.149, 16.538], [4.91, 3.112, 18.266], [8.43, 2.351, 18.798], [7.355, 0.464, 22.31], [1.869, 7.384, 20.154], [8.466, 5.714, 22.023], [5.98, 7.457, 23.772], [9.313, 3.147, 16.993], [7.352, 3.964, 22.304], [2.873, 3.811, 18.389], [4.687, 2.211, 23.409], [2.669, 1.574, 17.787], [5.941, 2.217, 21.826], [0.012, 10.022, 17.788], [0.731, 7.463, 23.786], [5.941, 9.207, 21.819], [2.102, 3.96, 22.304], [2.104, 0.46, 22.305], [5.814, 0.444, 16.207], [8.44, 0.993, 13.943], [3.558, 6.303, 12.796], [6.874, 10.049, 15.192], [3.145, 0.313, 18.936], [5.99, 7.636, 15.635], [1.922, 0.499, 20.206], [0.346, 2.814, 15.692], [3.097, 9.176, 15.828], [1.566, 5.205, 15.171], [3.657, 8.981, 14.175], [2.779, 7.594, 16.47], [1.814, 3.777, 20.151], [5.688, 4.319, 14.239], [0.473, 2.663, 18.17], [7.424, 9.147, 18.147], [9.617, 8.508, 15.482], [4.012, 7.989, 12.844]]}, "structure_after_r2SCAN": {"cell_angstrom": [10.5, 10.5, 29.0], "elements": "Si O O O O O O Si O Si O O Si O Si Si O O O O O O O Si O Si Si Si O Si O O Si O Si O O O Si Si O O O O O O Si Si O O O O O O Si Si O O O O O Si Si O O O O Si O Si O Si Hf O O Hf O O Hf Hf Hf O O Hf O O Hf O O O O O O Hf Hf O O Hf O O O O O O O O Hf O O Hf O O Hf Hf O O Hf O O O O O O Hf O Hf O O O Hf O O O Hf Hf Hf Hf O O O O O Hf Hf Ge Tl O O Ge Tl O O Ge Tl O O O O O O Tl Ge", "tags": "111010101010111010011001010101100011111010010110000111001101001101000001211112221112221121212212111211121112221221221211222121111212212121212222111111111111111111", "positions_angstrom": [[6.322, 3.956, 12.756], [1.87, 0.086, 11.006], [5.482, 1.622, 15.402], [4.388, 4.452, 6.047], [3.171, 8.48, 11.496], [7.135, 4.186, 5.98], [2.153, 2.445, 11.86], [8.097, 5.47, 6.355], [6.556, 2.411, 12.282], [2.338, 1.19, 5.791], [6.312, 1.378, 9.802], [5.652, 2.505, 7.424], [5.613, 7.287, 9.576], [7.003, 6.474, 9.858], [8.963, 4.689, 11.424], [0.326, 8.301, 8.416], [8.278, 8.436, 11.745], [5.387, 7.601, 8.025], [7.51, 8.94, 6.958], [6.742, -0.069, 12.002], [2.461, 4.768, 10.915], [2.685, 3.723, 7.759], [7.8, 0.941, 7.549], [1.346, 3.552, 10.977], [9.202, 10.196, 5.403], [5.968, 1.212, 11.395], [0.176, 9.542, 5.734], [8.216, 5.348, 16.94], [9.549, 5.746, 5.654], [2.955, 1.276, 11.066], [9.505, 6.198, 11.208], [5.148, 8.707, 5.763], [6.307, 1.23, 8.196], [0.181, 9.492, 7.348], [1.78, 8.98, 10.896], [5.175, 4.439, 11.655], [9.56, 8.188, 9.425], [4.383, 6.454, 10.216], [7.382, 5.117, 9.076], [5.132, 10.328, 6.019], [7.764, 3.812, 16.328], [1.743, 5.409, 5.819], [5.978, 4.854, 8.261], [10.378, 3.878, 11.607], [0.517, 6.892, 7.626], [3.353, 1.754, 9.546], [3.898, 5.408, 11.376], [0.481, 6.482, 6.052], [0.49, 7.967, 5.266], [2.345, 2.781, 5.334], [3.814, 0.568, 5.474], [5.957, 8.724, 10.246], [1.64, 8.558, 9.334], [7.839, 4.615, 12.595], [2.765, 4.144, 6.189], [6.256, 7.944, 6.694], [8.115, 4.133, 10.127], [5.844, 7.921, 12.655], [8.501, 5.274, 7.931], [4.393, 0.956, 11.704], [6.557, 0.323, 5.356], [7.849, 10.387, 6.287], [6.724, 8.862, 11.669], [0.436, 8.404, 11.64], [1.267, 0.123, 5.162], [1.074, 2.876, 9.503], [5.297, 0.058, 7.645], [2.272, 2.344, 8.504], [1.971, 1.234, 7.375], [5.749, 4.013, 6.87], [7.004, 6.656, 6.075], [9.554, 7.79, 11.006], [10.209, 2.0, 23.423], [2.713, 9.025, 18.485], [4.729, 9.707, 16.739], [0.516, 5.549, 19.688], [5.027, 0.169, 19.531], [3.811, 3.748, 23.85], [2.369, 7.247, 22.328], [4.96, 5.496, 23.416], [5.583, 3.392, 16.147], [9.602, 4.915, 17.7], [2.058, 10.078, 15.631], [10.207, 5.499, 23.432], [6.209, 5.498, 21.831], [6.251, 0.246, 23.797], [10.553, 2.222, 20.057], [7.0, 3.803, 20.153], [9.06, 7.25, 23.858], [3.715, 3.998, 16.422], [9.063, 0.256, 23.858], [5.052, 7.541, 19.127], [9.06, 3.747, 23.853], [4.958, 8.994, 23.422], [0.836, 9.009, 19.678], [0.959, 8.992, 21.846], [6.901, 5.637, 17.832], [8.809, 0.019, 18.338], [6.913, 0.93, 17.589], [1.002, 3.75, 23.796], [7.333, 7.196, 20.267], [7.457, 0.202, 20.165], [1.891, 5.322, 18.133], [3.487, 8.996, 22.034], [9.899, 4.025, 20.266], [8.471, 6.424, 15.801], [3.261, 6.916, 18.497], [8.738, 2.0, 22.034], [1.003, 0.249, 23.796], [7.624, 7.249, 22.324], [10.238, 7.363, 19.446], [3.811, 7.247, 23.848], [10.21, 8.998, 23.433], [6.167, 5.616, 19.691], [8.737, 9.001, 22.047], [3.483, 5.497, 22.033], [1.121, 0.916, 16.715], [0.966, 1.998, 21.84], [4.257, 5.163, 19.123], [10.05, 0.134, 20.021], [0.957, 5.502, 21.844], [3.49, 1.996, 22.039], [6.252, 3.754, 23.796], [6.555, 1.962, 19.456], [3.812, 0.245, 23.852], [6.409, 8.91, 19.669], [9.431, 0.918, 16.544], [5.186, 2.876, 18.241], [8.685, 2.12, 18.823], [7.625, 0.25, 22.33], [2.149, 7.159, 20.166], [8.736, 5.5, 22.043], [6.251, 7.244, 23.792], [9.539, 2.924, 17.02], [7.622, 3.75, 22.324], [3.148, 3.593, 18.394], [4.958, 1.997, 23.429], [2.926, 1.353, 17.808], [6.212, 2.003, 21.846], [0.257, 9.794, 17.814], [1.001, 7.249, 23.806], [6.212, 8.993, 21.839], [2.373, 3.747, 22.324], [2.374, 0.246, 22.325], [6.121, 0.188, 16.194], [8.766, 0.67, 13.961], [3.634, 6.189, 12.795], [7.175, 9.777, 15.183], [3.405, 0.094, 18.948], [6.259, 7.365, 15.557], [2.195, 0.283, 20.224], [0.565, 2.606, 15.705], [3.358, 8.97, 15.882], [1.805, 4.993, 15.26], [3.817, 8.857, 14.186], [3.107, 7.359, 16.481], [2.086, 3.574, 20.155], [5.819, 4.161, 14.252], [0.708, 2.426, 18.189], [7.66, 8.93, 18.146], [9.94, 8.248, 15.604], [4.087, 7.874, 12.842]]}, "run_times": ["melt and quench of 2 cells with the learned potential PET-MAD, 64 runs (162 atoms): 2,270 to 5,699 s each on 4 vCPUs (AMD EPYC, Intel Xeon).", "r²SCAN relaxation, 128 runs (162 atoms): 89 to 699 s each on 16 vCPUs (AMD EPYC, Intel Xeon).", "HSE06 single point, 4 runs (162 atoms): 408 to 1,136 s each on 16 vCPUs (AMD EPYC, Intel Xeon)."]}